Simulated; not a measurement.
{"formula": "Ba5Sm8Mn4O21", "space_group": "I4/m", "property": "relaxed structure and formation energy", "method": {"name": "r²SCAN+U (U = 1.7 eV on Mn)", "program": "our DFT code", "known_error": "On oxides and halides with a U in our tests, it missed measured formation enthalpies by 0.03 eV per atom and volumes by 1% on average. Its competing phases and elements may have used any of our builds. Put on one zero, their energies agreed within 0.13 meV per atom in nine of ten, but about one magnetic run in fifty ended in another state."}, "notes": ["A learned potential took the relaxation's first steps, and DFT finished it. No distortion of lower symmetry was looked for, except any that an order of spins or orbitals brings, so the crystal may be unstable against one.", "The hull is built from a list of measured and predicted phases of these elements, in the same method. Most of those were relaxed by a learned potential and then loosely by DFT, which in a few left the potential's cell as it was.", "The energies of the metals with a U, and of O₂, F₂ and Cl₂, each have a shift that is fitted to measured formation enthalpies.", "A label such as Ba1 counts that element's sites, in the structure's order.", "The formation energy is relative to bcc Ba, rhombohedral Sm, Mn's fitted energy and O₂'s fitted energy.", "Our list of phases has no other structure of this formula, so none was compared.", "Sm is calculated as trivalent, with its 4f electrons held in the core, so their moment and levels are left out. Its PAW file is pslibrary's, regenerated with an added f projector that was set by agreement with VASP.", "Holding 4f in the core leaves false steps in formation energy from one lanthanide to the next. In our tests against measurement, and relative to La₂O₃, the sesquioxides in plain r²SCAN are bound too weakly by 0.4 eV for each Pr, 0.25 for Nd and 0.1 for Sm, and too strongly by up to 0.1 for Tb to Er and 0.2 for Tm. Gd's and Lu's, with 4f in the valence, are 0.15 and 0.2 too weak on that scale. The steps are smaller in alloys. The energy above the hull mostly cancels these steps. A frozen 4f shell overstates the lanthanides' contraction. In our r²SCAN tests against measured cells, insulators' volumes were typically 2% too large with Pr or Nd and 1 to 2% too small with Dy to Tm, against 0.5% too large with Y, La or Lu. Sm's empty 4f level may really lie below the conduction band, and narrow the gap.", "Its gap is called direct or indirect in the zone of the magnetic cell, which is twice as large as the crystal's primitive cell and folds its bands.", "In our tests on oxides of divalent Mn or Ni, the gap in r²SCAN with a U was mostly too narrow, by up to 1.8 eV.", "r²SCAN+U can choose the wrong magnetic order, or give one to a crystal that really has none."], "values": {"formation_energy_eV_per_atom": -3.22, "energy_above_hull_meV_per_atom": 0, "band_gap_eV": 2.25, "gap_is_direct": true, "least_direct_gap_eV": 2.25, "density_g_per_cm3": 6.98, "volume_Å3_per_atom": 15.31, "magnetic_order_without_4f_moments": "antiferromagnetic", "kind_of_order_is_decided_in_this_method": true, "net_moment_without_4f_moments_μB_per_formula_unit": 0.0, "dimensions_of_bonding": 3, "is_polar": false, "nearest_neighbours_Å": {"Mn–O": 2.04, "Sm–O": 2.33, "Ba–O": 2.65}, "neighbours": {"Ba1": "10 O (2 at 2.92 and 8 at 2.98 Å)", "Ba2": "10 O at 2.65 to 3.28 Å", "Sm1": "7 O at 2.33 to 2.63 Å and 2 Mn at 2.95 and 3.14 Å", "Sm2": "7 O at 2.36 to 2.46 Å", "Mn": "5 O (1 at 2.04, 2 at 2.10 and 2 at 2.16 Å) and 2 Sm at 2.95 and 3.14 Å [MnO₅ square pyramid]", "O1": "4 Sm at 2.38 Å and 2 Ba at 2.92 Å", "O2": "1 Mn at 2.04 Å, 1 Sm at 2.63 Å and 4 Ba (1 at 2.65, 1 at 2.74 and 2 at 2.93 Å)", "O3 and O4": "1 Mn at 2.10 to 2.16 Å, 3 Sm at 2.33 to 2.46 Å and 2 Ba at 2.98 to 3.28 Å"}, "shortest_distances_of_other_pairs_Å": {"Ba–Mn": 3.34, "Sm–Sm": 3.36, "Ba–Sm": 3.54, "Ba–Ba": 3.98}, "lowest_mixture_of_other_formulas": [{"formula": "BaSm2O4", "space_group": "Pnma", "share_of_atoms": 0.553, "formation_energy_eV_per_atom": -3.564, "structure_is_from": "the Materials Project"}, {"formula": "BaMn2O3", "space_group": "Immm", "share_of_atoms": 0.316, "formation_energy_eV_per_atom": -2.311, "structure_is_from": "the Materials Project"}, {"formula": "Sm2O3", "space_group": "Ia-3", "share_of_atoms": 0.132, "formation_energy_eV_per_atom": -3.818, "structure_is_from": "the Materials Project"}], "energy_above_that_mixture_meV_per_atom": -19}, "measured": ["Measured at an unlisted temperature: a = 14.091 Å and c = 5.833 Å (Klüver et al., Journal of Alloys and Compounds, 1992; COD 2002556). The relaxed volume is 0.5% larger. In the measured cell, the relaxed fractional coordinates put every atom within 0.05 Å of its measured place.", "Measured: volume 15.24 Å³/atom (diffraction)."], "structure": {"cell": {"a": 14.111, "c": 5.843}, "sites": [["Ba", "2a", 0, 0, 0], ["Ba", "8h", 0.1371, 0.4676, 0], ["Sm", "8h", 0.1687, 0.7529, 0], ["Sm", "8h", 0.3569, 0.5886, 0], ["Mn", "8h", 0.0402, 0.2514, 0], ["O", "2b", 0, 0, 0.5], ["O", "8h", 0.0341, 0.6245, 0], ["O", "16i", 0.047, 0.8213, 0.2487], ["O", "16i", 0.1477, 0.2594, 0.247]], "relaxed_in": "r²SCAN+U (U = 1.7 eV on Mn)", "before_relaxation": {"source": "a measured one from the Crystallography Open Database", "space_group": "I4/m", "cell": {"a": 14.091, "c": 5.833}, "sites": [["Ba", "2a", 0, 0, 0], ["Ba", "8h", 0.1375, 0.4678, 0], ["Sm", "8h", 0.1682, 0.7514, 0], ["Sm", "8h", 0.3573, 0.5891, 0], ["Mn", "8h", 0.0409, 0.2508, 0], ["O", "2b", 0, 0, 0.5], ["O", "8h", 0.032, 0.625, 0], ["O", "16i", 0.048, 0.82, 0.242], ["O", "16i", 0.147, 0.26, 0.247]]}}, "notes_on_the_results": {"notes": ["Through its 10 O, Ba1 shares faces with 8 Sm, edges with 4 Sm and 4 Mn, and corners with 10 Ba. Through its 10 O, Ba2 shares faces with 4 Ba, 4 Sm and 3 Mn, edges with 1 Ba and 2 Sm, and corners with 4 Ba, 5 Sm and 1 Mn. Through its 7 O, Sm1 shares faces with 3 Ba and 1 Mn, edges with 2 Ba, 5 Sm and 1 Mn, and corners with 3 Ba, 2 Sm and 2 Mn. Through its 7 O, Sm2 shares faces with 3 Ba and 2 Sm, edges with 1 Ba, 3 Sm and 2 Mn, and corners with 2 Ba, 3 Sm and 2 Mn. Through its 5 O, Mn shares faces with 3 Ba and 1 Sm, edges with 1 Ba and 3 Sm, and corners with 1 Ba and 4 Sm.", "The relaxed crystal is itself among the listed phases, one from the Materials Project, and the Materials Project or the COD lists a sample in its space group.", "Occupations of the d shells' natural orbitals, out of 1 for each spin, with U = 1.7 eV on Mn: Mn, majority 0.99 × 3, 0.98, 0.96 and minority 0.12, 0.10, 0.06 × 2, 0.04."]}, "run_times": {"relaxation_and_ground_state": ["The learned potential PET-OMat, first guess at the structure, which DFT may not use (38 atoms): 12 s on 4 vCPUs (AMD EPYC).", "Our DFT code, r²SCAN+U single point, 15 runs (spin-polarised): from 15 s (38 atoms, 24 k-points, light settings) to 2.0 min (76 atoms, 48 k-points) on 16 vCPUs (AMD EPYC), summing to 9.6 min.", "Our DFT code, r²SCAN+U relaxation (38 atoms, 24 k-points, spin-polarised, 5 steps): 19 s on 16 vCPUs (AMD EPYC).", "Our DFT code, r²SCAN+U single point with band energies, 2 runs (76 atoms, 48 k-points, spin-polarised): 3.2 min (bands at 30 k-points) and 4.8 min (bands at 52 k-points) on 16 vCPUs (AMD EPYC).", "Together these used 4.8 vCPU-hours."]}}